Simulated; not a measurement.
{"formula": "BaFe2S3", "space_group": "Pm", "property": "orbital make-up of the electronic states", "method": {"name": "r²SCAN, with Löwdin's projections of the states", "program": "our DFT code", "known_error": "In our tests on 61 crystals, our DFT code and VASP agreed within 0.05 eV on a centre and 1 point on a share nine times in ten, but another choice of orbitals often changes a share by 10 to 60% of itself, and typically moves a centre by 0.1 eV, or by 0.3 for an early metal's d and 0.7 for a metal's p."}, "notes": ["Our DFT code projects the states on free atoms' orbitals, made orthogonal by Löwdin's method, and our own script averages over energy, so counts and shares are approximate.", "A shell's centre is the mean energy of the middle 80% of its filled states, over all its element's atoms, and its marks are the means around their 10% and 90% points. Its count includes its share of the bonds, so a formally empty shell has one too.", "Energies are from the valence-band top, and states are counted down to −12 eV, or −17 for Ba 5p and S 3p. A shell may have gaps between its marks, so its centre is a mean and needn't be a level. Weight in a distant band can pull a mark far out, and the centre too.", "The shares of the highest filled and the lowest empty state are means over any states that are degenerate with them. Those within 0.3 eV can differ, since a flatter band nearby can outweigh that state.", "The rest of the states lies in shells that aren't named, such as most elements' outer s, or in no orbital, as between the atoms. Most metals' empty p shells aren't projected on, so their neighbours' counts and shares take in part of that weight.", "The empty d shell of Ba is projected on for the shares, and not for the counts.", "The d shell of Ba is wide enough to take in part of the neighbours' states, so its weight in the filled states can be too high.", "These states are calculated without spin–orbit coupling, which would split Ba 5p.", "The remaining notes are on the crystal's structure and ground state.", "The crystal's structure is within 0.1 Å of space group Amm2.", "r²SCAN can choose the wrong magnetic order, or give one to a crystal that really has none."], "caution": "The crystal's structure or ground state is in some doubt; see the notes after the results.", "structure": {"cell": {"a": 7.309, "b": 5.24, "c": 7.313, "beta": 105.92}, "sites": [["Ba", "1a", 0, 0, 0], ["Ba", "1b", 0.3865, 0.5, 0.6122], ["Fe", "2c", 0.5439, 0.2397, 0.1594], ["Fe", "2c", 0.8381, 0.2395, 0.4553], ["S", "1a", 0.1015, 0, 0.4759], ["S", "1a", 0.5257, 0, 0.8967], ["S", "1a", 0.5584, 0, 0.4381], ["S", "1b", 0.2881, 0.5, 0.1327], ["S", "1b", 0.8056, 0.5, 0.1939], ["S", "1b", 0.8637, 0.5, 0.7105]], "relaxed_in": "r²SCAN", "starting_structure": "a measured one from the Crystallography Open Database"}, "values": {"filled_shells": {"Ba 5p": {"electrons_per_atom": 6.0, "centre_eV": -13.26, "lower_mark_eV": -13.8, "upper_mark_eV": -12.4}, "Fe 3d": {"electrons_per_atom": 6.5, "centre_eV": -2.91, "lower_mark_eV": -5.0, "upper_mark_eV": -0.4}, "S 3p": {"electrons_per_atom": 5.0, "centre_eV": -3.2, "lower_mark_eV": -5.4, "upper_mark_eV": -0.9}}, "shares_within_0.3_eV_of_the_valence_band_top_percent": {"Fe 3d": 66, "S 3p": 27, "Ba 5d": 2, "the rest": 5}, "shares_within_0.3_eV_of_the_conduction_band_bottom_percent": {"Fe 3d": 74, "S 3p": 15, "Ba 5d": 5, "the rest": 6}, "shares_of_the_highest_filled_state_percent": {"Fe 3d": 56, "S 3p": 39, "Ba 5d": 1, "the rest": 4}, "shares_of_the_lowest_empty_state_percent": {"Fe 3d": 66, "S 3p": 19, "Ba 5d": 7, "the rest": 8}}, "ground_state": {"method": "r²SCAN", "program": "our DFT code", "energy_above_hull_meV_per_atom": 0, "magnetic_order": "antiferromagnetic"}, "notes_on_the_results": {"notes": ["The highest energy at which Ba 5p holds most of the states is −12.91 eV, with no empty range between that and the next filled states.", "The remaining notes are on the crystal's structure and ground state.", "The crystal's relaxation began in space group Cmcm with 12 atoms in the primitive cell, and didn't keep that symmetry.", "Without a U, the gap in r²SCAN of a compound with moments on an open d shell can be several times too narrow."]}, "run_times": {"this_property": ["Our DFT code, r²SCAN single point with density of states, 2 runs (24 atoms, 36 k-points, 392-point k-mesh for the density of states, spin-polarised): 2.4 to 2.8 min each on 16 vCPUs (AMD EPYC).", "Of these, the runs added for the analysis of the shells used 45 vCPU-minutes.", "Of these, the runs added for the analysis of the band edges used 38 vCPU-minutes."]}}